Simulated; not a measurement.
{"series": "Adatoms on Ag(111) under 1.5% of biaxial tension", "what_changes": "the adatom", "about": "These values are gathered from the members' own records, and the series may have further members that aren't given here. A pair of members is compared in the methods that have both. The methods disagree on it if two put it in opposite orders, each by more than any stated margin, and it's otherwise too close to tell if one is within that margin. Signs are counted likewise. A percentage is null where the mean size is within the margin. Agreement between methods doesn't show that they're right.", "quantities": [{"quantity": "barrier for hopping, in the easiest direction, in eV", "methods_and_checks": ["Plane-wave PAW in the DFT code. Sites and paths were searched on a learned potential that was corrected to each member's first method, and were converged in every semilocal one, while any hybrid's values are single points. A barrier for hopping is the highest saddle on the lowest route that was found from the adatom's lowest site to a copy of it, less that site's energy. On flat faces, mostly of metals, r²SCAN+rVV10's barriers have a median error of 26% against 87 measurements, which misses our mark of 20%. No strained, capped, alloyed or partly covered metal was among them."], "members": [{"member": "Al", "r²SCAN+rVV10": 0.059, "PBEsol": 0.064, "RPBE": 0.033}, {"member": "Ti", "r²SCAN+rVV10": 0.027, "PBEsol": 0.028, "RPBE": 0.016}, {"member": "Mn", "r²SCAN+rVV10": 0.048, "PBEsol": 0.056, "RPBE": 0.041}, {"member": "Co", "r²SCAN+rVV10": 0.055, "PBEsol": 0.071, "RPBE": 0.045}, {"member": "Ni", "r²SCAN+rVV10": 0.075, "PBEsol": 0.077, "RPBE": 0.049}, {"member": "Cu", "r²SCAN+rVV10": 0.084, "PBEsol": 0.091, "RPBE": 0.074}, {"member": "Mo", "r²SCAN+rVV10": 0.037, "PBEsol": 0.037, "RPBE": 0.028}, {"member": "Ru", "r²SCAN+rVV10": 0.043, "PBEsol": 0.036, "RPBE": 0.019}, {"member": "Ag", "r²SCAN+rVV10": 0.066, "PBEsol": 0.072, "RPBE": 0.057}, {"member": "W", "r²SCAN+rVV10": 0.036, "PBEsol": 0.03, "RPBE": 0.023}, {"member": "Ir", "note": "Its own record lists a doubt.", "r²SCAN+rVV10": 0.038, "PBEsol": 0.064, "RPBE": 0.064}, {"member": "Pt", "r²SCAN+rVV10": 0.06, "PBEsol": 0.068, "RPBE": 0.05}, {"member": "Au", "r²SCAN+rVV10": 0.086, "PBEsol": 0.095, "RPBE": 0.083}], "agreement": {"margin": 0.02, "all methods": {"on_each_member's_sign": {"agree": 11, "disagree": 0, "too_close_to_tell": 2}, "on_each_pair's_order": {"agree": 28, "disagree": 1, "too_close_to_tell": 49}}, "PBEsol against r²SCAN+rVV10": {"on_each_member's_sign": {"agree": 13, "disagree": 0}, "on_each_pair's_order": {"agree": 34, "disagree": 0, "too_close_to_tell": 44}, "mean_difference": 0.00577, "mean_absolute_difference_as_percent_of_the_mean_size": 14.1, "mean_absolute_difference_in_changes_between_members_as_percent_of_their_mean_size": 43.3}, "RPBE against r²SCAN+rVV10": {"on_each_member's_sign": {"agree": 11, "disagree": 0, "too_close_to_tell": 2}, "on_each_pair's_order": {"agree": 29, "disagree": 1, "too_close_to_tell": 48}, "mean_difference": -0.0102, "mean_absolute_difference_as_percent_of_the_mean_size": 25.8, "mean_absolute_difference_in_changes_between_members_as_percent_of_their_mean_size": 58.4}}}, {"quantity": "barrier for exchange with a surface atom, in eV", "methods_and_checks": ["Plane-wave PAW in the DFT code. Sites and paths were searched on a learned potential that was corrected to each member's first method, and were converged in every semilocal one, while any hybrid's values are single points. In an exchange the adatom takes a surface atom's place, and that atom becomes the adatom. On flat faces, mostly of metals, r²SCAN+rVV10's barriers have a median error of 26% against 87 measurements, which misses our mark of 20%. No strained, capped, alloyed or partly covered metal was among them."], "members": [{"member": "Al", "r²SCAN+rVV10": 0.615, "PBEsol": 0.678, "RPBE": 0.325}, {"member": "Ir", "note": "Its own record lists a doubt.", "RPBE": 0.58}]}, {"quantity": "adsorption energy, in eV", "methods_and_checks": ["Plane-wave PAW in the DFT code. Sites and paths were searched on a learned potential that was corrected to each member's first method, and were converged in every semilocal one, while any hybrid's values are single points. An adsorption energy is from the clean slab and the free atom, and is negative where the atom binds. Against 26 measured adsorption energies of metal atoms, nearly all on metals, r²SCAN+rVV10's median error is 26% (0.53 eV; always guessing the measured median gives 15%), and it binds too strongly in 21. That misses our mark of 10%."], "members": [{"member": "Al", "r²SCAN+rVV10": -2.665, "PBEsol": -2.905, "RPBE": -2.055}, {"member": "Ti", "r²SCAN+rVV10": -2.56, "PBEsol": -3.065, "RPBE": -2.163}, {"member": "Mn", "r²SCAN+rVV10": -2.035, "PBEsol": -2.307, "RPBE": -1.436}, {"member": "Co", "r²SCAN+rVV10": -2.628, "PBEsol": -2.776, "RPBE": -1.894}, {"member": "Ni", "r²SCAN+rVV10": -2.633, "PBEsol": -3.057, "RPBE": -2.062}, {"member": "Cu", "r²SCAN+rVV10": -2.776, "PBEsol": -2.745, "RPBE": -1.968}, {"member": "Mo", "r²SCAN+rVV10": -1.957, "PBEsol": -2.228, "RPBE": -1.447}, {"member": "Ru", "r²SCAN+rVV10": -2.697, "PBEsol": -3.045, "RPBE": -1.976}, {"member": "Ag", "r²SCAN+rVV10": -2.418, "PBEsol": -2.326, "RPBE": -1.559}, {"member": "W", "r²SCAN+rVV10": -2.382, "PBEsol": -2.757, "RPBE": -1.884}, {"member": "Ir", "note": "Its own record lists a doubt.", "r²SCAN+rVV10": -3.328, "PBEsol": -3.903, "RPBE": -2.675}, {"member": "Pt", "r²SCAN+rVV10": -4.078, "PBEsol": -4.271, "RPBE": -3.235}, {"member": "Au", "r²SCAN+rVV10": -3.159, "PBEsol": -3.008, "RPBE": -2.18}], "agreement": {"margin": 0.02, "all methods": {"on_each_member's_sign": {"agree": 13, "disagree": 0}, "on_each_pair's_order": {"agree": 57, "disagree": 16, "too_close_to_tell": 5}}, "PBEsol against r²SCAN+rVV10": {"on_each_member's_sign": {"agree": 13, "disagree": 0}, "on_each_pair's_order": {"agree": 59, "disagree": 12, "too_close_to_tell": 7}, "mean_difference": -0.237, "mean_absolute_difference_as_percent_of_the_mean_size": 10.3, "mean_absolute_difference_in_changes_between_members_as_percent_of_their_mean_size": 43.0}, "RPBE against r²SCAN+rVV10": {"on_each_member's_sign": {"agree": 13, "disagree": 0}, "on_each_pair's_order": {"agree": 62, "disagree": 10, "too_close_to_tell": 6}, "mean_difference": 0.676, "mean_absolute_difference_as_percent_of_the_mean_size": 24.9, "mean_absolute_difference_in_changes_between_members_as_percent_of_their_mean_size": 32.6}}}]}